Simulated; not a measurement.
{"formula": "Li2BaPH", "space_group": "Cmcm", "property": "electric field gradients and quadrupole couplings", "method": {"name": "r²SCAN", "program": "dft", "known_error": "In our tests on 74 crystals, 83 quadrupole couplings of various elements lay typically 10% from the measured ones, and within 25% four times in five, though small ones can be far off."}, "notes": ["The gradients are for atoms at rest. Vzz is the tensor's principal value of largest size. A coupling is the size of eQVzz/h, for the isotope's tabulated quadrupole moment Q (Stone, IAEA, INDC(NDS)-0833, 2021).", "Our tests had no ²H.", "The remaining notes are on the crystal's structure and ground state.", "The gap in r²SCAN is typically 20 to 30% too narrow, by our tests."], "values": {"sites": {"Li": {"Vzz_1e21_V_per_m2": 0.108, "asymmetry": 0.38, "Vzz_axis": "towards a neighbouring H", "isotope": "7Li", "quadrupole_coupling_size_MHz": 0.104, "highest_NQR_line_MHz": 0.053}, "Ba": {"Vzz_1e21_V_per_m2": 15.6, "asymmetry": 0.62, "isotope": "137Ba", "quadrupole_coupling_size_MHz": 89.3, "highest_NQR_line_MHz": 47.4}, "P": {"Vzz_1e21_V_per_m2": 2.26, "asymmetry": 0.33}, "H": {"Vzz_1e21_V_per_m2": 0.108, "asymmetry": 0.5, "isotope": "2H", "quadrupole_coupling_size_MHz": 0.0075, "highest_NQR_line_MHz": 0.0065}}}, "structure": {"cell": {"a": 4.284, "b": 11.548, "c": 7.193}, "sites": [["Li", "8f", 0, 0.1716, 0.0644], ["Ba", "4c", 0, 0.4346, 0.25], ["P", "4c", 0, 0.7141, 0.25], ["H", "4a", 0, 0, 0]], "relaxed_in": "r²SCAN", "starting_structure": "a calculated one from the Alexandria database"}, "ground_state": {"method": "r²SCAN", "program": "dft", "energy_above_hull_meV_per_atom": 0, "magnetic_order": "none"}, "run_times": {"this_property": ["r²SCAN single point with electric field gradients (10 atoms, 240 k-points): 16 s on 4 vCPUs (Intel Xeon)."]}}